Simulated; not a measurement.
{"formula": "Fe3Ni2Pd2", "space_group": "Cmmm", "property": "plasma frequency and Fermi velocity", "method": {"name": "r²SCAN", "program": "The DFT code and BoltzTraP2 26.3.1", "known_error": "In our tests on 28 metals, its plasma frequencies missed the measured ones by 13% in the median and were mostly too high, most of all in the magnets Fe and FeSn, at 1.7 and 2.6 times the measured."}, "notes": ["BoltzTraP2 interpolated the bands from 385 irreducible k-points. The sums over the Fermi surface are at 300 K, without spin–orbit coupling. The plasma frequency is Drude's, unscreened. All electrons are taken to have one mean free path λ, which isn't calculated. Correlations that make electrons heavier are left out.", "These are the figures of the magnetic order that is given, and can change much with that order.", "The remaining notes are on the crystal's structure and ground state.", "r²SCAN puts the magnetic metals Cr, Fe and Co too low in energy beside many of their compounds, so one that has been made can seem unstable, most of all where that element is among its competing phases.", "r²SCAN can give a metal moments that are too large, or that the real one lacks, and can choose the wrong order."], "values": {"plasma_frequency_eV": 5.75, "rms_fermi_velocity_1e5_m_per_s": 5.11, "resistivity_times_mean_free_path_1e-16_ohm_m2": 9.61, "lowest_plasma_frequency_eV": 4.85, "highest_plasma_frequency_eV": 6.39, "resistivity_times_mean_free_path_along_best_axis_1e-16_ohm_m2": 7.13, "resistivity_times_mean_free_path_along_worst_axis_1e-16_ohm_m2": 18.6, "spin_polarisation_of_current_percent": 52}, "structure": {"cell": {"a": 3.717, "b": 18.181, "c": 2.645}, "sites": [["Fe", "2a", 0, 0, 0], ["Fe", "4i", 0, 0.1609, 0], ["Ni", "4j", 0, 0.2879, 0.5], ["Pd", "4j", 0, 0.4247, 0.5]], "relaxed_in": "r²SCAN", "starting_structure": "a calculated one from the Alexandria database"}, "ground_state": {"method": "r²SCAN", "program": "dft", "energy_above_hull_meV_per_atom": 97, "magnetic_order": "ferromagnetic"}, "notes_on_the_results": {"notes": ["The plasma frequency is 6.39 eV along c, 5.91 along a and 4.85 along b, with a root mean square of 5.75.", "The resistivity times λ is 7.13 × 10⁻¹⁶ Ω m² along c, 8.47 along a and 18.6 along b, with a harmonic mean of 9.61.", "The mean plasma frequency is 5.01 eV for the majority spin and 2.82 eV for the minority spin, which add in squares. In these sums the two spins have 0.13 and 0.49 states per eV and atom, with root-mean-square velocities of 9.85 and 2.81 × 10⁵ m/s. With one relaxation time, the current's spin polarisation is 52%, in favour of the majority spin."]}, "run_times": {"this_property": ["r²SCAN single point with band energies, 3 runs (7 atoms, 960 k-points, spin-polarised): from 12 s (bands at 154 k-points) to 18 s (bands at 385 k-points) on 16 vCPUs (AMD EPYC), summing to 46 s.", "BoltzTraP2, band interpolation and Boltzmann transport, 2 runs (7 atoms, 17 bands): 32 s (154 irreducible k-points) and 34 s (385 irreducible k-points) on 4 vCPUs (Intel Xeon).", "Together these used 17 vCPU-minutes."]}}